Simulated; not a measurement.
{"formula": "Lu3AlO6", "space_group": "R-3", "property": "band gap under pressure", "method": {"name": "r²SCAN, from cells of slightly less and more volume with the shape and atoms relaxed, at 0 K", "program": "dft", "known_error": "In our tests of r²SCAN on nine mostly stiff crystals without moments, the gap's dE/d ln V was on average 1.0 eV from the measured one and its dE/dP 7 meV per GPa, though a soft crystal's error per GPa can be many times that."}, "notes": ["The remaining notes are on the crystal's structure and ground state.", "The gap in r²SCAN is typically 20 to 30% too narrow, by our tests."], "values": {"gap_slope_with_pressure_meV_per_GPa": 29.2, "gap_slope_with_log_volume_eV": -5.15, "least_direct_gap_slope_with_log_volume_eV": -5.39, "hydrostatic_bulk_modulus_GPa": 176}, "structure": {"cell": {"a": 9.06, "c": 10.428}, "sites": [["Lu", "18f", 0.0418, 0.2679, 0.2034], ["Al", "3a", 0, 0, 0], ["Al", "3b", 0, 0, 0.5], ["O", "18f", 0.0274, 0.1818, 0.8888], ["O", "18f", 0.0272, 0.1975, 0.4028]], "relaxed_in": "r²SCAN", "starting_structure": "a calculated one from the Materials Project"}, "ground_state": {"method": "r²SCAN", "program": "dft", "energy_above_hull_meV_per_atom": 33, "band_gap_eV": 4.96, "magnetic_order": "none"}, "notes_on_the_results": {"notes": ["With 2% less and more volume (steps of 0.02 in ln V), and the shape and atoms relaxed, the pressure changes by +3.67 and −3.39 GPa, which is a bulk modulus of 176 GPa. Each 1% of volume changes a by 0.29% and c by 0.42%.", "The r²SCAN gap changes by +102 meV when squeezed and by −104 meV when stretched, so dE/d ln V is −5.15 eV and dE/dP is 29.2 meV per GPa.", "The least direct gap changes by +107 meV when squeezed and by −109 meV when stretched, so its dE/d ln V is −5.39 eV and its dE/dP is 30.5 meV per GPa."]}, "run_times": {"this_property": ["r²SCAN relaxation in a fixed cell, 5 runs (20 atoms, 160 k-points): from 12 s (1 step) to 34 s (4 steps) on 16 vCPUs (AMD EPYC), summing to 97 s.", "r²SCAN single point with band energies, 3 runs (20 atoms, 54 k-points, bands at 39 k-points): 6 to 9 s each on 16 vCPUs (AMD EPYC), summing to 23 s.", "Together these used 32 vCPU-minutes."]}}